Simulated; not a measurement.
{"material": "amorphous Mg₀.₅Si₀.₅O₀.₉₁N₀.₃₉ on 4H-SiC", "family": "amorphous insulators on GaN and silicon carbide", "design": {"channel": "4H-SiC", "host": "Si", "guest": "Mg", "share": 0.5, "nitrogen": 0.3}, "what": "one periodic stack of amorphous Mg₀.₅Si₀.₅O₀.₉₁N₀.₃₉ and 4H-SiC(0001), with two interfaces", "formula": "Mg26C120H24N24O54Si146", "method": "Quenched from the melt with the learned potential PET-MAD, and partly relaxed in r²SCAN with the channel's inner planes held. The barriers use this stack's line-up, HSE06 edges for the channel, and dielectric-dependent PBE0 edges for the vibrating glass. The channel is two mirrored halves, whose backs are capped with hydrogen and face each other across a gap.", "check_against_measurements": {"summary": "Barriers for holes were compared with 18 photoemission values from three groups, mostly of simple oxides on GaN. A change of insulator within one group's values was 0.63 eV off, against 1.03 eV for predicting no change, but among the metal oxides alone it was hardly better than predicting no change. Barriers for electrons failed the same check (1.6 eV off, no better than no change), and oxynitrides, the interface's own dipole and the other properties are unchecked.", "properties": {"barrier for holes": {"bar": "missed, with an error in a change of 0.63 eV, where 0.5 was allowed and predicting no change gives 1.03", "least_change_taken_as_resolved": "0.65 eV"}}, "failed": {"barrier for electrons": "an error in a change of 1.63 eV, against a bar of 0.50 and 1.60 for predicting no change"}}, "known_limit": "Against 12 measured cases on GaN and SiC, ten of this method's conduction edges were within about 0.8 eV, as often high as low. MgO's was about 3 eV too low, and that of an oxide of Al and Ti 1.5 eV too high. So a change in the barrier for electrons between insulators was no better than predicting none.", "caveats": ["By our own rule, a cell is partly crystallised if its cations' strongest Bragg peak is over half a perfect crystal's. Glassy ones have 0.15 to 0.4 of it, and some lie between.", "The hybrid's gaps of these glasses can miss those of real films by about 2 eV either way. Silica's is 9.9 eV against a measured 8.9 (Afanas'ev and Stesmans, 2000), and MgO's barriers on GaN are 2.3 eV for holes and 0.1 for electrons, against a measured 1.2 and 2.8 (Supardan and colleagues, 2019)."], "why_null": "On GaN, this method put the conduction edge about 3 eV too low for MgO, and 1.5 eV too high for an oxide of Al and Ti, so it gives no barrier for electrons for insulators like those.", "against_photoemission": "This very pair wasn't compared. In the check's SiO₂ on 4H-SiC, the insulator's conduction edge over the channel's valence edge is 0.13 eV above one group's measured value, and the barrier for holes is 0.88 eV above one group's measured value. Nitrogen moves the valence edge, and this design may miss by another amount.", "quench_ps": 13.8, "partly_crystallised": false, "strongest_bragg_peak_of_the_cations": 0.172, "barriers_ev": {"electrons": null, "holes": 1.626}, "r2scan_gap_at_one_k_point_ev": 2.253, "largest_force_left_ev_angstrom": 0.081, "structure_from_learned_potential": {"lattice_angstrom": [[9.228, 5.328, 0.0], [-9.228, 5.328, 0.0], [0.0, 0.0, 45.197]], "sites_fractional": [["Si", 0.0052, 0.5002, 0.6059], ["Si", 0.1678, 0.8283, 0.6093], ["Si", 0.9939, 0.9928, 0.6068], ["Si", 0.1653, 0.3307, 0.6068], ["Si", 0.3364, 0.6672, 0.6044], ["Si", 0.3307, 0.1643, 0.6083], ["Si", 0.4956, 0.491, 0.6038], ["Si", 0.661, 0.8279, 0.6036], ["Si", 0.502, 0.0065, 0.6096], ["Si", 0.6728, 0.3366, 0.6079], ["Si", 0.8281, 0.6601, 0.6056], ["Si", 0.8299, 0.1641, 0.6067], ["C", 0.1691, 0.6665, 0.5922], ["C", 0.3312, 0.9978, 0.5945], ["C", 0.162, 0.162, 0.5933], ["C", 0.3302, 0.4969, 0.5912], ["C", 0.4992, 0.8374, 0.5921], ["C", 0.5009, 0.3277, 0.5928], ["C", 0.6629, 0.6609, 0.5905], ["C", 0.831, 0.9975, 0.5927], ["C", 0.6667, 0.1681, 0.5928], ["C", 0.8366, 0.4996, 0.5925], ["C", 0.9992, 0.8293, 0.5938], ["C", 0.999, 0.3302, 0.5933], ["Si", 0.1672, 0.6672, 0.5505], ["Si", 0.333, 0.9996, 0.5519], ["Si", 0.1656, 0.1653, 0.5511], ["Si", 0.3324, 0.4994, 0.55], ["Si", 0.4997, 0.8349, 0.5505], ["Si", 0.5004, 0.3317, 0.5509], ["Si", 0.666, 0.6654, 0.5497], ["Si", 0.8332, 0.0, 0.5506], ["Si", 0.666, 0.1668, 0.5511], ["Si", 0.8336, 0.4998, 0.5506], ["Si", 0.0005, 0.833, 0.5513], ["Si", 0.9998, 0.3327, 0.5509], ["C", 0.1667, 0.5, 0.5368], ["C", 0.3333, 0.8333, 0.5368], ["C", 0.1667, 1.0, 0.5368], ["C", 0.3333, 0.3333, 0.5368], ["C", 0.5, 0.6667, 0.5368], ["C", 0.5, 0.1667, 0.5368], ["C", 0.6667, 0.5, 0.5368], ["C", 0.8333, 0.8333, 0.5368], ["C", 0.6667, 1.0, 0.5368], ["C", 0.8333, 0.3333, 0.5368], ["C", 0.0, 0.6667, 0.5368], ["C", 0.0, 0.1667, 0.5368], ["Si", 0.1667, 0.5, 0.4949], ["Si", 0.3333, 0.8333, 0.4949], ["Si", 0.1667, 1.0, 0.4949], ["Si", 0.3333, 0.3333, 0.4949], ["Si", 0.5, 0.6667, 0.4949], ["Si", 0.5, 0.1667, 0.4949], ["Si", 0.6667, 0.5, 0.4949], ["Si", 0.8333, 0.8333, 0.4949], ["Si", 0.6667, 1.0, 0.4949], ["Si", 0.8333, 0.3333, 0.4949], ["Si", 0.0, 0.6667, 0.4949], ["Si", 0.0, 0.1667, 0.4949], ["C", 0.1667, 0.6667, 0.481], ["C", 0.3333, 0.0, 0.481], ["C", 0.1667, 0.1667, 0.481], ["C", 0.3333, 0.5, 0.481], ["C", 0.5, 0.8333, 0.481], ["C", 0.5, 0.3333, 0.481], ["C", 0.6667, 0.6667, 0.481], ["C", 0.8333, 0.0, 0.481], ["C", 0.6667, 0.1667, 0.481], ["C", 0.8333, 0.5, 0.481], ["C", 0.0, 0.8333, 0.481], ["C", 0.0, 0.3333, 0.481], ["Si", 0.1667, 0.6667, 0.4392], ["Si", 0.3333, 0.0, 0.4392], ["Si", 0.1667, 0.1667, 0.4392], ["Si", 0.3333, 0.5, 0.4392], ["Si", 0.5, 0.8333, 0.4392], ["Si", 0.5, 0.3333, 0.4392], ["Si", 0.6667, 0.6667, 0.4392], ["Si", 0.8333, 0.0, 0.4392], ["Si", 0.6667, 0.1667, 0.4392], ["Si", 0.8333, 0.5, 0.4392], ["Si", 0.0, 0.8333, 0.4392], ["Si", 0.0, 0.3333, 0.4392], ["C", 1.0, 0.5, 0.4254], ["C", 0.1667, 0.8333, 0.4254], ["C", 0.0, 0.0, 0.4254], ["C", 0.1667, 0.3333, 0.4254], ["C", 0.3333, 0.6667, 0.4254], ["C", 0.3333, 0.1667, 0.4254], ["C", 0.5, 0.5, 0.4254], ["C", 0.6667, 0.8333, 0.4254], ["C", 0.5, 1.0, 0.4254], ["C", 0.6667, 0.3333, 0.4254], ["C", 0.8333, 0.6667, 0.4254], ["C", 0.8333, 0.1667, 0.4254], ["Si", 1.0, 0.5, 0.3835], ["Si", 0.1667, 0.8333, 0.3835], ["Si", 0.0, 0.0, 0.3835], ["Si", 0.1667, 0.3333, 0.3835], ["Si", 0.3333, 0.6667, 0.3835], ["Si", 0.3333, 0.1667, 0.3835], ["Si", 0.5, 0.5, 0.3835], ["Si", 0.6667, 0.8333, 0.3835], ["Si", 0.5, 1.0, 0.3835], ["Si", 0.6667, 0.3333, 0.3835], ["Si", 0.8333, 0.6667, 0.3835], ["Si", 0.8333, 0.1667, 0.3835], ["C", 0.1667, 0.6667, 0.3695], ["C", 0.3333, 0.0, 0.3695], ["C", 0.1667, 0.1667, 0.3695], ["C", 0.3333, 0.5, 0.3695], ["C", 0.5, 0.8333, 0.3695], ["C", 0.5, 0.3333, 0.3695], ["C", 0.6667, 0.6667, 0.3695], ["C", 0.8333, 0.0, 0.3695], ["C", 0.6667, 0.1667, 0.3695], ["C", 0.8333, 0.5, 0.3695], ["C", 0.0, 0.8333, 0.3695], ["C", 0.0, 0.3333, 0.3695], ["H", 0.1667, 0.6667, 0.3459], ["H", 0.3333, 0.0, 0.3459], ["H", 0.1667, 0.1667, 0.3459], ["H", 0.3333, 0.5, 0.3459], ["H", 0.5, 0.8333, 0.3459], ["H", 0.5, 0.3333, 0.3459], ["H", 0.6667, 0.6667, 0.3459], ["H", 0.8333, 0.0, 0.3459], ["H", 0.6667, 0.1667, 0.3459], ["H", 0.8333, 0.5, 0.3459], ["H", 0.0, 0.8333, 0.3459], ["H", 0.0, 0.3333, 0.3459], ["Si", 0.001, 0.5124, 0.9993], ["Si", 0.1697, 0.8397, 0.003], ["Si", 0.0023, 0.0067, 0.0002], ["Si", 0.1661, 0.346, 0.9992], ["Si", 0.3397, 0.6768, 0.9993], ["Si", 0.3343, 0.1739, 0.0004], ["Si", 0.4974, 0.5024, 0.9997], ["Si", 0.6701, 0.8392, 0.0006], ["Si", 0.5094, 0.0116, 0.9992], ["Si", 0.6669, 0.3385, 0.0023], ["Si", 0.8315, 0.6734, 0.0008], ["Si", 0.8342, 0.1772, 0.0007], ["C", 0.17, 0.6724, 0.0139], ["C", 0.3369, 0.0073, 0.0132], ["C", 0.1671, 0.174, 0.0127], ["C", 0.3342, 0.5081, 0.014], ["C", 0.5047, 0.8418, 0.0135], ["C", 0.4989, 0.337, 0.0145], ["C", 0.6654, 0.6704, 0.014], ["C", 0.8368, 0.008, 0.0134], ["C", 0.6691, 0.1734, 0.0158], ["C", 0.8344, 0.5081, 0.0139], ["C", 0.0014, 0.8398, 0.0147], ["C", 0.9996, 0.3437, 0.0135], ["Si", 0.1672, 0.6667, 0.0559], ["Si", 0.3345, 0.0017, 0.0558], ["Si", 0.1666, 0.168, 0.0554], ["Si", 0.3335, 0.5017, 0.0555], ["Si", 0.5009, 0.8346, 0.0555], ["Si", 0.4994, 0.3336, 0.0561], ["Si", 0.666, 0.6669, 0.0558], ["Si", 0.8339, 0.0014, 0.0557], ["Si", 0.6669, 0.1672, 0.0565], ["Si", 0.8338, 0.5013, 0.0559], ["Si", 1.0, 0.8345, 0.0563], ["Si", 0.9999, 0.3358, 0.0555], ["C", 0.1667, 0.5, 0.0695], ["C", 0.3333, 0.8333, 0.0695], ["C", 0.1667, 1.0, 0.0695], ["C", 0.3333, 0.3333, 0.0695], ["C", 0.5, 0.6667, 0.0695], ["C", 0.5, 0.1667, 0.0695], ["C", 0.6667, 0.5, 0.0695], ["C", 0.8333, 0.8333, 0.0695], ["C", 0.6667, 1.0, 0.0695], ["C", 0.8333, 0.3333, 0.0695], ["C", 0.0, 0.6667, 0.0695], ["C", 0.0, 0.1667, 0.0695], ["Si", 0.1667, 0.5, 0.1114], ["Si", 0.3333, 0.8333, 0.1114], ["Si", 0.1667, 1.0, 0.1114], ["Si", 0.3333, 0.3333, 0.1114], ["Si", 0.5, 0.6667, 0.1114], ["Si", 0.5, 0.1667, 0.1114], ["Si", 0.6667, 0.5, 0.1114], ["Si", 0.8333, 0.8333, 0.1114], ["Si", 0.6667, 1.0, 0.1114], ["Si", 0.8333, 0.3333, 0.1114], ["Si", 0.0, 0.6667, 0.1114], ["Si", 0.0, 0.1667, 0.1114], ["C", 0.1667, 0.6667, 0.1254], ["C", 0.3333, 0.0, 0.1254], ["C", 0.1667, 0.1667, 0.1254], ["C", 0.3333, 0.5, 0.1254], ["C", 0.5, 0.8333, 0.1254], ["C", 0.5, 0.3333, 0.1254], ["C", 0.6667, 0.6667, 0.1254], ["C", 0.8333, 0.0, 0.1254], ["C", 0.6667, 0.1667, 0.1254], ["C", 0.8333, 0.5, 0.1254], ["C", 0.0, 0.8333, 0.1254], ["C", 0.0, 0.3333, 0.1254], ["Si", 0.1667, 0.6667, 0.1671], ["Si", 0.3333, 0.0, 0.1671], ["Si", 0.1667, 0.1667, 0.1671], ["Si", 0.3333, 0.5, 0.1671], ["Si", 0.5, 0.8333, 0.1671], ["Si", 0.5, 0.3333, 0.1671], ["Si", 0.6667, 0.6667, 0.1671], ["Si", 0.8333, 0.0, 0.1671], ["Si", 0.6667, 0.1667, 0.1671], ["Si", 0.8333, 0.5, 0.1671], ["Si", 0.0, 0.8333, 0.1671], ["Si", 0.0, 0.3333, 0.1671], ["C", 1.0, 0.5, 0.1809], ["C", 0.1667, 0.8333, 0.1809], ["C", 0.0, 0.0, 0.1809], ["C", 0.1667, 0.3333, 0.1809], ["C", 0.3333, 0.6667, 0.1809], ["C", 0.3333, 0.1667, 0.1809], ["C", 0.5, 0.5, 0.1809], ["C", 0.6667, 0.8333, 0.1809], ["C", 0.5, 1.0, 0.1809], ["C", 0.6667, 0.3333, 0.1809], ["C", 0.8333, 0.6667, 0.1809], ["C", 0.8333, 0.1667, 0.1809], ["Si", 1.0, 0.5, 0.2228], ["Si", 0.1667, 0.8333, 0.2228], ["Si", 0.0, 0.0, 0.2228], ["Si", 0.1667, 0.3333, 0.2228], ["Si", 0.3333, 0.6667, 0.2228], ["Si", 0.3333, 0.1667, 0.2228], ["Si", 0.5, 0.5, 0.2228], ["Si", 0.6667, 0.8333, 0.2228], ["Si", 0.5, 1.0, 0.2228], ["Si", 0.6667, 0.3333, 0.2228], ["Si", 0.8333, 0.6667, 0.2228], ["Si", 0.8333, 0.1667, 0.2228], ["C", 0.1667, 0.6667, 0.2368], ["C", 0.3333, 0.0, 0.2368], ["C", 0.1667, 0.1667, 0.2368], ["C", 0.3333, 0.5, 0.2368], ["C", 0.5, 0.8333, 0.2368], ["C", 0.5, 0.3333, 0.2368], ["C", 0.6667, 0.6667, 0.2368], ["C", 0.8333, 0.0, 0.2368], ["C", 0.6667, 0.1667, 0.2368], ["C", 0.8333, 0.5, 0.2368], ["C", 0.0, 0.8333, 0.2368], ["C", 0.0, 0.3333, 0.2368], ["H", 0.1667, 0.6667, 0.2605], ["H", 0.3333, 0.0, 0.2605], ["H", 0.1667, 0.1667, 0.2605], ["H", 0.3333, 0.5, 0.2605], ["H", 0.5, 0.8333, 0.2605], ["H", 0.5, 0.3333, 0.2605], ["H", 0.6667, 0.6667, 0.2605], ["H", 0.8333, 0.0, 0.2605], ["H", 0.6667, 0.1667, 0.2605], ["H", 0.8333, 0.5, 0.2605], ["H", 0.0, 0.8333, 0.2605], ["H", 0.0, 0.3333, 0.2605], ["O", 0.5041, 0.6286, 0.6877], ["Si", 0.2984, 0.1964, 0.7704], ["O", 0.9749, 0.5118, 0.7941], ["N", 0.4793, 0.8105, 0.8135], ["Mg", 0.3677, 0.8679, 0.9407], ["N", 0.7232, 0.8222, 0.793], ["O", 0.0628, 0.6334, 0.8721], ["O", 0.8249, 0.8713, 0.9135], ["O", 0.7179, 0.1954, 0.6943], ["O", 0.5302, 0.0358, 0.7769], ["O", 0.291, 0.3491, 0.9187], ["Si", 0.3198, 0.7526, 0.8321], ["O", 0.1563, 0.3578, 0.9645], ["Si", 0.7996, 0.2326, 0.8897], ["Mg", 0.1983, 0.6491, 0.7311], ["O", 0.164, 0.8343, 0.9656], ["Si", 0.0024, 0.6953, 0.949], ["Mg", 0.9318, 0.7552, 0.7127], ["N", 0.3587, 0.8296, 0.8687], ["O", 0.8141, 0.3355, 0.8618], ["O", 0.1171, 0.9705, 0.7036], ["Mg", 0.9995, 0.474, 0.837], ["Mg", 0.2685, 0.412, 0.8301], ["Si", 0.8022, 0.8051, 0.6557], ["O", 0.8852, 0.8384, 0.7473], ["O", 0.8791, 0.7346, 0.8643], ["Si", 0.3233, 0.3277, 0.6577], ["N", 0.041, 0.7803, 0.9169], ["Si", 0.5779, 0.7215, 0.8145], ["O", 0.0298, 0.5123, 0.6417], ["O", 0.7352, 0.0593, 0.7394], ["O", 0.9538, 0.9594, 0.6442], ["O", 0.9417, 0.5984, 0.684], ["N", 0.4376, 0.1144, 0.8508], ["Si", 0.6745, 0.1905, 0.951], ["Mg", 0.8654, 0.8435, 0.8288], ["N", 0.3203, 0.1782, 0.6457], ["O", 0.71, 0.0581, 0.8831], ["N", 0.6502, 0.7976, 0.6412], ["Si", 0.4969, 0.6431, 0.6524], ["O", 0.1634, 0.1984, 0.7549], ["Mg", 0.4052, 0.6084, 0.7623], ["O", 0.6959, 0.8384, 0.9643], ["N", 0.7041, 0.3473, 0.6467], ["N", 0.4718, 0.5452, 0.8027], ["O", 0.2054, 0.4812, 0.7495], ["Si", 0.9161, 0.1506, 0.8226], ["O", 0.3493, 0.9587, 0.7078], ["O", 0.6653, 0.3264, 0.9664], ["O", 0.9289, 0.1309, 0.7872], ["Mg", 0.1847, 0.9926, 0.9368], ["O", 0.3534, 0.6989, 0.9632], ["O", 0.3262, 0.178, 0.9621], ["Si", 0.2263, 0.6469, 0.8784], ["Mg", 0.1709, 0.3235, 0.7218], ["N", 0.7289, 0.568, 0.7752], ["Mg", 0.8451, 0.4797, 0.7593], ["N", 0.094, 0.7569, 0.7408], ["Si", 0.0255, 0.7633, 0.8805], ["O", 0.1614, 0.9186, 0.8657], ["N", 0.8064, 0.653, 0.6439], ["O", 0.5148, 0.5786, 0.8995], ["Si", 0.563, 0.4583, 0.7893], ["Si", 0.773, 0.5083, 0.6676], ["N", 0.2561, 0.8273, 0.8073], ["N", 0.4723, 0.4811, 0.6418], ["O", 0.9304, 0.0423, 0.846], ["Mg", 0.3952, 0.8379, 0.6729], ["O", 0.7159, 0.25, 0.9177], ["O", 0.0021, 0.5509, 0.9624], ["Si", 0.6271, 0.7744, 0.707], ["Mg", 0.0299, 0.3672, 0.7754], ["Si", 0.7352, 0.7268, 0.7632], ["Mg", 0.7129, 0.0167, 0.7809], ["Mg", 0.7046, 0.7082, 0.8848], ["O", 0.3657, 0.6726, 0.6414], ["N", 0.5282, 0.0324, 0.9618], ["N", 0.7982, 0.8301, 0.6922], ["O", 0.6857, 0.4888, 0.6977], ["O", 0.8895, 0.3423, 0.7415], ["N", 0.1758, 0.8131, 0.6473], ["Si", 0.41, 0.2483, 0.8355], ["Mg", 0.2034, 0.979, 0.8212], ["O", 0.8157, 0.163, 0.643], ["O", 0.5711, 0.351, 0.8164], ["N", 0.853, 0.6998, 0.9623], ["N", 0.2379, 0.5792, 0.8449], ["O", 0.5531, 0.8715, 0.7007], ["Si", 0.4109, 0.3347, 0.9435], ["Mg", 0.9996, 0.005, 0.7715], ["O", 0.2377, 0.5853, 0.9098], ["O", 0.2113, 0.6548, 0.6887], ["O", 0.4994, 0.3297, 0.914], ["O", 0.1797, 0.3313, 0.6434], ["Mg", 0.4064, 0.5895, 0.9359], ["N", 0.2838, 0.1902, 0.808], ["Si", 0.4066, 0.8755, 0.7855], ["O", 0.0442, 0.3185, 0.8257], ["Mg", 0.8866, 0.0454, 0.8883], ["O", 0.9577, 0.2516, 0.8992], ["O", 0.7424, 0.1096, 0.8234], ["O", 0.0205, 0.8816, 0.8025], ["Mg", 0.5159, 0.474, 0.7136], ["O", 0.6456, 0.7671, 0.8486], ["O", 0.8205, 0.1901, 0.9646], ["Mg", 0.5266, 0.9881, 0.73], ["Si", 0.3386, 0.9813, 0.8757], ["Si", 0.8376, 0.8456, 0.9484], ["O", 0.9751, 0.1988, 0.7064], ["Si", 0.2065, 0.9271, 0.7284], ["Mg", 0.9809, 0.0362, 0.6885], ["Si", 0.6811, 0.1774, 0.6586], ["N", 0.5178, 0.0314, 0.6477], ["O", 0.9928, 0.9889, 0.9621], ["O", 0.321, 0.3406, 0.6939], ["Mg", 0.1118, 0.3756, 0.9252], ["Mg", 0.2749, 0.01, 0.6702], ["Mg", 0.6021, 0.935, 0.8516], ["Si", 0.0949, 0.6483, 0.665], ["N", 0.4839, 0.486, 0.9629], ["Mg", 0.0565, 0.7315, 0.7855], ["O", 0.2808, 0.0452, 0.7563], ["Mg", 0.6537, 0.2294, 0.8334], ["Si", 0.427, 0.4047, 0.8926], ["N", 0.5927, 0.6765, 0.7391], ["Si", 0.8335, 0.2009, 0.7197], ["O", 0.3805, 0.7809, 0.7557], ["O", 0.3394, 0.9963, 0.9113], ["O", 0.455, 0.3467, 0.7617], ["N", 0.3746, 0.3484, 0.8589]]}, "structure_after_r2scan": {"lattice_angstrom": [[9.228, 5.328, 0.0], [-9.228, 5.328, 0.0], [0.0, 0.0, 45.197]], "sites_fractional": [["Si", 0.005, 0.497, 0.6054], ["Si", 0.1673, 0.8247, 0.6091], ["Si", 0.9926, 0.9894, 0.6068], ["Si", 0.1642, 0.3276, 0.6064], ["Si", 0.3356, 0.6637, 0.6041], ["Si", 0.329, 0.1603, 0.608], ["Si", 0.4944, 0.4874, 0.6035], ["Si", 0.6603, 0.8246, 0.6037], ["Si", 0.5011, 0.003, 0.6093], ["Si", 0.6719, 0.3329, 0.6076], ["Si", 0.8276, 0.6566, 0.6053], ["Si", 0.8294, 0.1613, 0.6063], ["C", 0.1688, 0.6636, 0.5919], ["C", 0.3306, 0.9948, 0.5943], ["C", 0.1607, 0.1588, 0.5931], ["C", 0.3294, 0.4942, 0.591], ["C", 0.4986, 0.8344, 0.5921], ["C", 0.5002, 0.3246, 0.5925], ["C", 0.6627, 0.6583, 0.5904], ["C", 0.8303, 0.9948, 0.5927], ["C", 0.6661, 0.165, 0.5926], ["C", 0.8361, 0.4964, 0.5923], ["C", 0.9987, 0.8266, 0.5937], ["C", 0.9981, 0.3272, 0.593], ["Si", 0.1673, 0.6668, 0.5505], ["Si", 0.3328, 0.999, 0.5518], ["Si", 0.1651, 0.1646, 0.5511], ["Si", 0.3321, 0.4989, 0.55], ["Si", 0.4997, 0.8345, 0.5505], ["Si", 0.5004, 0.3312, 0.5508], ["Si", 0.6659, 0.6649, 0.5497], ["Si", 0.833, 0.9995, 0.5506], ["Si", 0.6658, 0.1664, 0.551], ["Si", 0.8335, 0.4992, 0.5506], ["Si", 0.0005, 0.8325, 0.5513], ["Si", 0.9998, 0.3321, 0.5508], ["C", 0.1667, 0.5, 0.5368], ["C", 0.3333, 0.8333, 0.5368], ["C", 0.1667, 1.0, 0.5368], ["C", 0.3333, 0.3333, 0.5368], ["C", 0.5, 0.6667, 0.5368], ["C", 0.5, 0.1667, 0.5368], ["C", 0.6667, 0.5, 0.5368], ["C", 0.8333, 0.8333, 0.5368], ["C", 0.6667, 1.0, 0.5368], ["C", 0.8333, 0.3333, 0.5368], ["C", 0.0, 0.6667, 0.5368], ["C", 0.0, 0.1667, 0.5368], ["Si", 0.1667, 0.5, 0.4949], ["Si", 0.3333, 0.8333, 0.4949], ["Si", 0.1667, 1.0, 0.4949], ["Si", 0.3333, 0.3333, 0.4949], ["Si", 0.5, 0.6667, 0.4949], ["Si", 0.5, 0.1667, 0.4949], ["Si", 0.6667, 0.5, 0.4949], ["Si", 0.8333, 0.8333, 0.4949], ["Si", 0.6667, 1.0, 0.4949], ["Si", 0.8333, 0.3333, 0.4949], ["Si", 0.0, 0.6667, 0.4949], ["Si", 0.0, 0.1667, 0.4949], ["C", 0.1667, 0.6667, 0.481], ["C", 0.3333, 0.0, 0.481], ["C", 0.1667, 0.1667, 0.481], ["C", 0.3333, 0.5, 0.481], ["C", 0.5, 0.8333, 0.481], ["C", 0.5, 0.3333, 0.481], ["C", 0.6667, 0.6667, 0.481], ["C", 0.8333, 0.0, 0.481], ["C", 0.6667, 0.1667, 0.481], ["C", 0.8333, 0.5, 0.481], ["C", 0.0, 0.8333, 0.481], ["C", 0.0, 0.3333, 0.481], ["Si", 0.1667, 0.6667, 0.4392], ["Si", 0.3333, 0.0, 0.4392], ["Si", 0.1667, 0.1667, 0.4392], ["Si", 0.3333, 0.5, 0.4392], ["Si", 0.5, 0.8333, 0.4392], ["Si", 0.5, 0.3333, 0.4392], ["Si", 0.6667, 0.6667, 0.4392], ["Si", 0.8333, 0.0, 0.4392], ["Si", 0.6667, 0.1667, 0.4392], ["Si", 0.8333, 0.5, 0.4392], ["Si", 0.0, 0.8333, 0.4392], ["Si", 0.0, 0.3333, 0.4392], ["C", 1.0, 0.5, 0.4254], ["C", 0.1667, 0.8333, 0.4254], ["C", 0.0, 0.0, 0.4254], ["C", 0.1667, 0.3333, 0.4254], ["C", 0.3333, 0.6667, 0.4254], ["C", 0.3333, 0.1667, 0.4254], ["C", 0.5, 0.5, 0.4254], ["C", 0.6667, 0.8333, 0.4254], ["C", 0.5, 1.0, 0.4254], ["C", 0.6667, 0.3333, 0.4254], ["C", 0.8333, 0.6667, 0.4254], ["C", 0.8333, 0.1667, 0.4254], ["Si", 1.0, 0.5, 0.3835], ["Si", 0.1667, 0.8333, 0.3835], ["Si", 0.0, 0.0, 0.3835], ["Si", 0.1667, 0.3333, 0.3835], ["Si", 0.3333, 0.6667, 0.3835], ["Si", 0.3333, 0.1667, 0.3835], ["Si", 0.5, 0.5, 0.3835], ["Si", 0.6667, 0.8333, 0.3835], ["Si", 0.5, 1.0, 0.3835], ["Si", 0.6667, 0.3333, 0.3835], ["Si", 0.8333, 0.6667, 0.3835], ["Si", 0.8333, 0.1667, 0.3835], ["C", 0.1667, 0.6667, 0.3695], ["C", 0.3333, 0.0, 0.3695], ["C", 0.1667, 0.1667, 0.3695], ["C", 0.3333, 0.5, 0.3695], ["C", 0.5, 0.8333, 0.3695], ["C", 0.5, 0.3333, 0.3695], ["C", 0.6667, 0.6667, 0.3695], ["C", 0.8333, 0.0, 0.3695], ["C", 0.6667, 0.1667, 0.3695], ["C", 0.8333, 0.5, 0.3695], ["C", 0.0, 0.8333, 0.3695], ["C", 0.0, 0.3333, 0.3695], ["H", 0.1667, 0.6667, 0.3459], ["H", 0.3333, 0.0, 0.3459], ["H", 0.1667, 0.1667, 0.3459], ["H", 0.3333, 0.5, 0.3459], ["H", 0.5, 0.8333, 0.3459], ["H", 0.5, 0.3333, 0.3459], ["H", 0.6667, 0.6667, 0.3459], ["H", 0.8333, 0.0, 0.3459], ["H", 0.6667, 0.1667, 0.3459], ["H", 0.8333, 0.5, 0.3459], ["H", 0.0, 0.8333, 0.3459], ["H", 0.0, 0.3333, 0.3459], ["Si", 0.0009, 0.509, 0.9994], ["Si", 0.169, 0.8367, 0.0028], ["Si", 0.0016, 0.0037, 0.9998], ["Si", 0.1679, 0.3454, 0.9988], ["Si", 0.3392, 0.6742, 0.9991], ["Si", 0.3341, 0.1698, 0.0004], ["Si", 0.4967, 0.498, 0.9993], ["Si", 0.6697, 0.8362, 0.0005], ["Si", 0.5094, 0.0085, 0.9992], ["Si", 0.6672, 0.3356, 0.0018], ["Si", 0.8316, 0.6702, 0.0008], ["Si", 0.8347, 0.1745, 0.0005], ["C", 0.1698, 0.6702, 0.014], ["C", 0.3365, 0.004, 0.0133], ["C", 0.1672, 0.1722, 0.0122], ["C", 0.3351, 0.5063, 0.0139], ["C", 0.5045, 0.8391, 0.0135], ["C", 0.4995, 0.3338, 0.0144], ["C", 0.6648, 0.6673, 0.0138], ["C", 0.8366, 0.0058, 0.0132], ["C", 0.6698, 0.1714, 0.0157], ["C", 0.8337, 0.5047, 0.0139], ["C", 0.0014, 0.8378, 0.0146], ["C", 0.0005, 0.3408, 0.0134], ["Si", 0.1672, 0.6662, 0.0558], ["Si", 0.3344, 0.001, 0.0557], ["Si", 0.1664, 0.1675, 0.0552], ["Si", 0.3337, 0.5015, 0.0553], ["Si", 0.501, 0.8341, 0.0554], ["Si", 0.4995, 0.3331, 0.0559], ["Si", 0.6656, 0.666, 0.0556], ["Si", 0.8339, 0.0011, 0.0555], ["Si", 0.667, 0.1669, 0.0563], ["Si", 0.8334, 0.5006, 0.0558], ["Si", 1.0, 0.8342, 0.0561], ["Si", 1.0, 0.3352, 0.0554], ["C", 0.1667, 0.5, 0.0695], ["C", 0.3333, 0.8333, 0.0695], ["C", 0.1667, 1.0, 0.0695], ["C", 0.3333, 0.3333, 0.0695], ["C", 0.5, 0.6667, 0.0695], ["C", 0.5, 0.1667, 0.0695], ["C", 0.6667, 0.5, 0.0695], ["C", 0.8333, 0.8333, 0.0695], ["C", 0.6667, 1.0, 0.0695], ["C", 0.8333, 0.3333, 0.0695], ["C", 0.0, 0.6667, 0.0695], ["C", 0.0, 0.1667, 0.0695], ["Si", 0.1667, 0.5, 0.1114], ["Si", 0.3333, 0.8333, 0.1114], ["Si", 0.1667, 1.0, 0.1114], ["Si", 0.3333, 0.3333, 0.1114], ["Si", 0.5, 0.6667, 0.1114], ["Si", 0.5, 0.1667, 0.1114], ["Si", 0.6667, 0.5, 0.1114], ["Si", 0.8333, 0.8333, 0.1114], ["Si", 0.6667, 1.0, 0.1114], ["Si", 0.8333, 0.3333, 0.1114], ["Si", 0.0, 0.6667, 0.1114], ["Si", 0.0, 0.1667, 0.1114], ["C", 0.1667, 0.6667, 0.1254], ["C", 0.3333, 0.0, 0.1254], ["C", 0.1667, 0.1667, 0.1254], ["C", 0.3333, 0.5, 0.1254], ["C", 0.5, 0.8333, 0.1254], ["C", 0.5, 0.3333, 0.1254], ["C", 0.6667, 0.6667, 0.1254], ["C", 0.8333, 0.0, 0.1254], ["C", 0.6667, 0.1667, 0.1254], ["C", 0.8333, 0.5, 0.1254], ["C", 0.0, 0.8333, 0.1254], ["C", 0.0, 0.3333, 0.1254], ["Si", 0.1667, 0.6667, 0.1671], ["Si", 0.3333, 0.0, 0.1671], ["Si", 0.1667, 0.1667, 0.1671], ["Si", 0.3333, 0.5, 0.1671], ["Si", 0.5, 0.8333, 0.1671], ["Si", 0.5, 0.3333, 0.1671], ["Si", 0.6667, 0.6667, 0.1671], ["Si", 0.8333, 0.0, 0.1671], ["Si", 0.6667, 0.1667, 0.1671], ["Si", 0.8333, 0.5, 0.1671], ["Si", 0.0, 0.8333, 0.1671], ["Si", 0.0, 0.3333, 0.1671], ["C", 1.0, 0.5, 0.1809], ["C", 0.1667, 0.8333, 0.1809], ["C", 0.0, 0.0, 0.1809], ["C", 0.1667, 0.3333, 0.1809], ["C", 0.3333, 0.6667, 0.1809], ["C", 0.3333, 0.1667, 0.1809], ["C", 0.5, 0.5, 0.1809], ["C", 0.6667, 0.8333, 0.1809], ["C", 0.5, 1.0, 0.1809], ["C", 0.6667, 0.3333, 0.1809], ["C", 0.8333, 0.6667, 0.1809], ["C", 0.8333, 0.1667, 0.1809], ["Si", 1.0, 0.5, 0.2228], ["Si", 0.1667, 0.8333, 0.2228], ["Si", 0.0, 0.0, 0.2228], ["Si", 0.1667, 0.3333, 0.2228], ["Si", 0.3333, 0.6667, 0.2228], ["Si", 0.3333, 0.1667, 0.2228], ["Si", 0.5, 0.5, 0.2228], ["Si", 0.6667, 0.8333, 0.2228], ["Si", 0.5, 1.0, 0.2228], ["Si", 0.6667, 0.3333, 0.2228], ["Si", 0.8333, 0.6667, 0.2228], ["Si", 0.8333, 0.1667, 0.2228], ["C", 0.1667, 0.6667, 0.2368], ["C", 0.3333, 0.0, 0.2368], ["C", 0.1667, 0.1667, 0.2368], ["C", 0.3333, 0.5, 0.2368], ["C", 0.5, 0.8333, 0.2368], ["C", 0.5, 0.3333, 0.2368], ["C", 0.6667, 0.6667, 0.2368], ["C", 0.8333, 0.0, 0.2368], ["C", 0.6667, 0.1667, 0.2368], ["C", 0.8333, 0.5, 0.2368], ["C", 0.0, 0.8333, 0.2368], ["C", 0.0, 0.3333, 0.2368], ["H", 0.1667, 0.6667, 0.2605], ["H", 0.3333, 0.0, 0.2605], ["H", 0.1667, 0.1667, 0.2605], ["H", 0.3333, 0.5, 0.2605], ["H", 0.5, 0.8333, 0.2605], ["H", 0.5, 0.3333, 0.2605], ["H", 0.6667, 0.6667, 0.2605], ["H", 0.8333, 0.0, 0.2605], ["H", 0.6667, 0.1667, 0.2605], ["H", 0.8333, 0.5, 0.2605], ["H", 0.0, 0.8333, 0.2605], ["H", 0.0, 0.3333, 0.2605], ["O", 0.5022, 0.6188, 0.6874], ["Si", 0.2934, 0.1739, 0.7705], ["O", 0.9681, 0.4917, 0.794], ["N", 0.4712, 0.7859, 0.814], ["Mg", 0.3683, 0.8638, 0.9411], ["N", 0.7137, 0.7974, 0.7931], ["O", 0.0525, 0.6101, 0.8721], ["O", 0.819, 0.8532, 0.9134], ["O", 0.7177, 0.1854, 0.6942], ["O", 0.5259, 0.0128, 0.7773], ["O", 0.2815, 0.3191, 0.9189], ["Si", 0.3113, 0.7283, 0.8324], ["O", 0.165, 0.3666, 0.9639], ["Si", 0.7911, 0.2089, 0.889], ["Mg", 0.1933, 0.6298, 0.7304], ["O", 0.1622, 0.8295, 0.9653], ["Si", 0.0011, 0.688, 0.9491], ["Mg", 0.9249, 0.7357, 0.7127], ["N", 0.3485, 0.805, 0.8692], ["O", 0.8056, 0.3104, 0.8609], ["O", 0.1154, 0.9563, 0.7038], ["Mg", 0.9909, 0.451, 0.8367], ["Mg", 0.2625, 0.3891, 0.8299], ["Si", 0.7997, 0.7972, 0.6558], ["O", 0.8775, 0.8154, 0.7476], ["O", 0.8703, 0.7118, 0.8649], ["Si", 0.3203, 0.3212, 0.6572], ["N", 0.0398, 0.7658, 0.9166], ["Si", 0.5695, 0.6967, 0.8149], ["O", 0.0316, 0.5072, 0.641], ["O", 0.7304, 0.042, 0.7391], ["O", 0.9507, 0.9519, 0.6441], ["O", 0.9425, 0.5901, 0.6831], ["N", 0.4299, 0.0895, 0.8502], ["Si", 0.6747, 0.184, 0.9508], ["Mg", 0.8573, 0.8193, 0.8287], ["N", 0.3173, 0.1715, 0.6453], ["O", 0.7009, 0.0343, 0.8826], ["N", 0.6485, 0.7903, 0.6412], ["Si", 0.4951, 0.6362, 0.6523], ["O", 0.1597, 0.1759, 0.7544], ["Mg", 0.3991, 0.5868, 0.7622], ["O", 0.6957, 0.8347, 0.9642], ["N", 0.7041, 0.3414, 0.6465], ["N", 0.4634, 0.521, 0.8026], ["O", 0.1992, 0.4614, 0.7493], ["Si", 0.9112, 0.1275, 0.8218], ["O", 0.3479, 0.946, 0.7078], ["O", 0.6661, 0.3214, 0.9657], ["O", 0.9236, 0.1046, 0.7866], ["Mg", 0.1813, 0.9843, 0.9359], ["O", 0.352, 0.6943, 0.9629], ["O", 0.3276, 0.1671, 0.9621], ["Si", 0.2156, 0.6217, 0.8785], ["Mg", 0.1675, 0.304, 0.7222], ["N", 0.7187, 0.5444, 0.7747], ["Mg", 0.8379, 0.4595, 0.7596], ["N", 0.0895, 0.7382, 0.7403], ["Si", 0.0183, 0.742, 0.8804], ["O", 0.1539, 0.8954, 0.8653], ["N", 0.8052, 0.6465, 0.6436], ["O", 0.4969, 0.5576, 0.899], ["Si", 0.5549, 0.4345, 0.7894], ["Si", 0.7742, 0.5022, 0.6671], ["N", 0.2494, 0.8034, 0.8072], ["N", 0.469, 0.4743, 0.6414], ["O", 0.9257, 0.0204, 0.8454], ["Mg", 0.3957, 0.8312, 0.6727], ["O", 0.7118, 0.2335, 0.9168], ["O", 0.0004, 0.5445, 0.9628], ["Si", 0.6247, 0.7625, 0.7072], ["Mg", 0.0247, 0.3487, 0.7755], ["Si", 0.7273, 0.7041, 0.7633], ["Mg", 0.7089, 0.9924, 0.7804], ["Mg", 0.6934, 0.684, 0.8857], ["O", 0.3662, 0.6684, 0.6411], ["N", 0.5296, 0.0275, 0.9619], ["N", 0.7957, 0.8191, 0.6924], ["O", 0.6894, 0.4841, 0.6976], ["O", 0.8838, 0.3237, 0.7418], ["N", 0.1776, 0.807, 0.647], ["Si", 0.4024, 0.2244, 0.8355], ["Mg", 0.1964, 0.9552, 0.8211], ["O", 0.8141, 0.1577, 0.6426], ["O", 0.5635, 0.3274, 0.8164], ["N", 0.8521, 0.6939, 0.9623], ["N", 0.2282, 0.5549, 0.845], ["O", 0.5507, 0.8595, 0.7007], ["Si", 0.4132, 0.3228, 0.9434], ["Mg", 0.9975, 0.9821, 0.7714], ["O", 0.2202, 0.5527, 0.9094], ["O", 0.2115, 0.6459, 0.6881], ["O", 0.5018, 0.3207, 0.9138], ["O", 0.1785, 0.3267, 0.6429], ["Mg", 0.3795, 0.5609, 0.937], ["N", 0.2771, 0.167, 0.8079], ["Si", 0.4004, 0.8524, 0.7859], ["O", 0.0368, 0.2967, 0.8243], ["Mg", 0.8804, 0.0221, 0.8873], ["O", 0.9495, 0.2274, 0.8981], ["O", 0.7372, 0.0858, 0.8226], ["O", 0.0128, 0.8574, 0.8026], ["Mg", 0.5145, 0.4634, 0.7123], ["O", 0.639, 0.7435, 0.8488], ["O", 0.8232, 0.1883, 0.9643], ["Mg", 0.52, 0.9689, 0.731], ["Si", 0.3311, 0.9588, 0.8755], ["Si", 0.8345, 0.8369, 0.9485], ["O", 0.9713, 0.1836, 0.7064], ["Si", 0.2026, 0.9085, 0.7281], ["Mg", 0.9806, 0.0216, 0.689], ["Si", 0.6805, 0.1715, 0.6584], ["N", 0.5167, 0.0272, 0.6475], ["O", 0.9905, 0.9833, 0.9614], ["O", 0.3186, 0.3312, 0.6935], ["Mg", 0.0972, 0.3478, 0.9251], ["Mg", 0.2791, 0.0043, 0.6699], ["Mg", 0.5952, 0.9112, 0.851], ["Si", 0.0964, 0.642, 0.6645], ["N", 0.4796, 0.4742, 0.9625], ["Mg", 0.0519, 0.7112, 0.785], ["O", 0.2771, 0.023, 0.7566], ["Mg", 0.6456, 0.204, 0.8323], ["Si", 0.4172, 0.3838, 0.8925], ["N", 0.5878, 0.6596, 0.7387], ["Si", 0.8289, 0.1842, 0.7196], ["O", 0.3756, 0.76, 0.7557], ["O", 0.3342, 0.9819, 0.9109], ["O", 0.4496, 0.3227, 0.7619], ["N", 0.3662, 0.3235, 0.859]]}, "definitions": "The barrier for holes is the channel's valence edge less the insulator's, and that for electrons is the insulator's conduction edge less the channel's. By our own rule, the glass's valence edge passes over one filled level for every 20 anions, which in oxides usually puts it 0.2 to 0.7 eV under the highest, and with nitrogen can put it further. Its conduction edge passes over up to as many empty levels that are spread over fewer than ten atoms.", "run_times": ["r²SCAN and HSE06 on the channel's crystal (8 atoms): 8 s on 16 vCPUs (Intel Xeon).", "melt, quench and vibrations of the glass with PET-MAD, 6 runs (129 atoms): 1,989 to 4,084 s each on 4 vCPUs (AMD EPYC).", "r²SCAN relaxation of the glass in the DFT code, 6 runs (129 atoms): 101 to 520 s each on 16 vCPUs (AMD EPYC, Intel Xeon).", "levels of the glass in the DFT code, once with HSE06 and twice with dielectric-dependent PBE0, 6 runs (129 atoms): 189 to 385 s each on 16 vCPUs (AMD EPYC, Intel Xeon).", "melt and quench of the insulator on the channel with PET-MAD, 10 runs (298 atoms): 1,140 to 3,279 s each on 16 vCPUs (AMD EPYC).", "r²SCAN relaxation of the stack in the DFT code, 10 runs (394 atoms): 217 to 723 s each on 16 vCPUs (AMD EPYC)."]}